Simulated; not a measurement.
{"formula": "SbOF", "space_group": "Pnma", "property": "Seebeck coefficient against doping and temperature", "of": {"carriers": "electrons"}, "method": {"name": "Boltzmann equation at a constant relaxation time, on HSE06's bands with spin–orbit coupling, as our own script fitted them to its levels and r²SCAN's", "program": "The DFT code and BoltzTraP2 26.3.1", "known_error": "In our only tests with gaps over 1 eV in r²SCAN, on three oxides and TiCoSb, whose gaps reach 2.2 eV, it fell short of all 14 measured coefficients, typically by a third. Our checks add no k-points between the lines that a note describes, so a value can occasionally be off by several times what they show, above all where many bands cross near an edge, as in a supercell."}, "notes": ["Each mass is that of one parabolic band with as many electrons and the same conductivity or Seebeck coefficient.", "The values without an axis are for grains of all orientations side by side.", "While one sign of carrier conducts, the coefficient depends on how the relaxation time changes with energy, and not on its length. The second set of values has scattering in proportion to the density of states, which in doped crystals missed measurements by more, nearly always falling short, and sometimes had the wrong sign.", "Doping only moves the Fermi level in the static crystal's bands, which is crude at 10²¹ per cm³. Phonon drag and polarons are left out, and whether the crystal can be so doped or so heated isn't calculated.", "The remaining notes are on the crystal's structure and ground state.", "The gap in r²SCAN+rVV10 is typically 20 to 30% too narrow, by our tests."], "caution": "Some of these results are doubtful; see the notes after them.", "values": {"net_doping_per_cm3": [1e+18, 1e+19, 1e+20, 1e+21], "seebeck_coefficient_microvolt_per_K": {"300 K": [-540, -343, -160, -49], "600 K": [-637, -439, -248, -99], "900 K": [-700, -502, -307, -141]}, "seebeck_coefficient_with_scattering_by_density_of_states_microvolt_per_K": {"300 K": [-493, -297, -120, -22], "600 K": [-582, -384, -194, -45], "900 K": [-634, -436, -241, -73]}, "seebeck_coefficient_by_axis_microvolt_per_K": {"a": {"300 K": [-545, -348, -164, -50], "600 K": [-640, -442, -250, -101], "900 K": [-702, -504, -310, -144]}, "b": {"300 K": [-532, -336, -156, -49], "600 K": [-633, -435, -245, -96], "900 K": [-695, -497, -303, -135]}, "c": {"300 K": [-545, -348, -164, -49], "600 K": [-640, -442, -250, -102], "900 K": [-704, -506, -312, -149]}}, "conductivity_over_relaxation_time_1e18_per_ohm_m_s": {"300 K": [0.032, 0.31, 3.0, 28], "600 K": [0.03, 0.3, 2.9, 27], "900 K": [0.028, 0.28, 2.8, 26]}, "conductivity_over_relaxation_time_by_axis_1e18_per_ohm_m_s": {"a": {"300 K": [0.039, 0.39, 3.9, 36], "600 K": [0.038, 0.38, 3.7, 35], "900 K": [0.036, 0.36, 3.6, 34]}, "b": {"300 K": [0.04, 0.4, 3.7, 34], "600 K": [0.036, 0.36, 3.5, 32], "900 K": [0.034, 0.34, 3.3, 31]}, "c": {"300 K": [0.015, 0.15, 1.5, 14], "600 K": [0.015, 0.15, 1.5, 14], "900 K": [0.014, 0.14, 1.4, 14]}}, "fermi_level_above_the_conduction_band_bottom_eV": {"300 K": [-0.1, -0.04, 0.04, 0.23], "600 K": [-0.25, -0.13, 0.0, 0.21], "900 K": [-0.43, -0.25, -0.06, 0.19]}, "conductivity_mass_in_electron_masses": {"300 K": [0.89, 0.9, 0.93, 1.0], "600 K": [0.95, 0.95, 0.96, 1.0], "900 K": [1.0, 1.0, 1.0, 1.1]}, "seebeck_mass_in_electron_masses": {"300 K": [1.4, 1.4, 1.5, 1.7], "600 K": [1.5, 1.5, 1.5, 1.8], "900 K": [1.6, 1.6, 1.7, 1.9]}, "highest_power_factor_over_relaxation_time_1e10_W_per_m_K2_s": {"300 K": 8.1, "600 K": 27, "900 K": 52}, "doping_at_that_power_factor_per_cm3": {"300 K": 2e+20, "600 K": 1e+21, "900 K": 1e+21}, "seebeck_coefficient_at_that_power_factor_microvolt_per_K": {"300 K": -117, "600 K": -99, "900 K": -141}, "with_a_coefficient_of_at_least_100_microvolt_per_K": {"highest_power_factor_over_relaxation_time_1e10_W_per_m_K2_s": {"600 K": 27}, "doping_at_that_power_factor_per_cm3": {"600 K": 1e+21}, "seebeck_coefficient_at_that_power_factor_microvolt_per_K": {"600 K": -101}}, "gap_of_these_bands_eV": 4.16}, "structure": {"cell": {"a": 8.861, "b": 4.074, "c": 5.36}, "sites": [["Sb", "4c", 0.0718, 0.25, 0.2188], ["O", "4c", 0.4426, 0.25, 0.5891], ["F", "4c", 0.2666, 0.25, 0.0428]], "relaxed_in": "r²SCAN+rVV10", "starting_structure": "a measured one from the Crystallography Open Database"}, "ground_state": {"method": "r²SCAN+rVV10", "program": "dft", "energy_above_hull_meV_per_atom": 0, "magnetic_order": "none"}, "notes_on_the_results": {"notes": ["The bands are r²SCAN's, corrected by a fit to HSE06's own levels at 47 k-points. Near the edges the fit misses a point that is left out of it by about 1 meV, on average.", "The bands have a gap of 4.16 eV, against a gap of 3.54 eV in r²SCAN with spin–orbit coupling.", "Within 0.3 eV of their bottom, the conduction bands have minima at a point near k = (0, 0.44, 0) (2 valleys). Here k is in the reciprocal axes of the conventional cell. Valleys with a barrier of under 15 meV between them count as one. Where two bands cross, the interpolation can make the crossing look like a valley.", "The sums count the calculated bands' states within 1.2 eV of the band edges, with BoltzTraP2's limit on the Fermi function's argument (fd._FD_XMAX) set to 60. For the second set, our script finds the mean squared velocity at each energy in bins of 0.005 meV, on up to eight randomly shifted k-meshes.", "BoltzTraP2 interpolated the bands from 641 k-points that symmetry leaves distinct, and misses further points near the edges by about 1 meV. The crystal's lattice planes lie up to 8.9 Å apart, so each k-point near a band edge was put on a line of 12 across the zone, at right angles to those planes. As a check, the sums were repeated with lines of half as many, and with a Fourier series that is smoother from one line to the next, each time with other random shifts. That changes the given tables of Seebeck coefficients and conductivities by 4% or less, with a coefficient's size taken as at least 86 μV/K and at most 500.", "The highest power factor is sought among the dopings of 10¹⁷ to 10²¹ per cm³ that give the coefficient the carriers' own sign, and leave the Fermi level within 0.5 eV of the gap. At 600 and 900 K it is still rising at one of those limits. At 600 K its coefficient is under 100 μV/K in size, so the carriers' own conduction of heat would leave a poor thermoelectric."]}, "run_times": {"this_property": ["r²SCAN single point, 2 runs (12 atoms): 7 s (48 k-points) and 9 s (180 k-points) on 4 vCPUs (AMD EPYC).", "r²SCAN single point with band energies, 3 runs (12 atoms, 48 k-points): from 9 s (bands at 6 k-points) to 19 s (bands at 84 k-points) on 4 vCPUs (AMD EPYC), summing to 40 s.", "r²SCAN+SOC single point with band energies, 7 runs (12 atoms, 48 k-points): from 8 s (bands at 9 k-points) to 22 s (bands at 86 k-points) on 16 vCPUs (AMD EPYC), summing to 99 s.", "Gaussian-process model of a hybrid's correction to the bands, 3 runs: 1 s each on 4 vCPUs (Intel Xeon), summing to 3 s.", "HSE06+SOC single point with band energies, 2 runs (12 atoms, 16 k-points, light settings): 97 s (bands at 17 k-points) and 99 s (bands at 21 k-points) on 16 vCPUs (AMD EPYC).", "r²SCAN+SOC single point with band energies, 4 runs (12 atoms, 48 k-points): from 40 s (bands at 100 k-points) to 46 s (bands at 101 k-points) on 16 vCPUs (Intel Xeon), summing to 2.8 min.", "BoltzTraP2, band interpolation and Boltzmann transport, 3 runs (12 atoms, 8 bands): from 29 s to 49 s (both of those: 641 irreducible k-points) on 4 vCPUs (AMD EPYC), summing to 2.1 min.", "BoltzTraP2, band interpolation and search for valleys (12 atoms, 8 bands, 245 irreducible k-points): 14 s on 4 vCPUs (AMD EPYC).", "Together these used 2.3 vCPU-hours."]}}